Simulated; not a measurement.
{"formula": "La5Au", "space_group": "P4/mmm", "property": "magnetic moments under pressure", "method": {"name": "r²SCAN, from cells of slightly less and more volume with the shape and atoms relaxed, at 0 K", "program": "dft", "known_error": "In our tests of r²SCAN on three strongly magnetic metals, the net moment's fall with pressure was within 12% of the measured one in two of them, but three times too small in YFe₂, and in 29 crystals whose d ln m/d ln V was 1 or more, another meta-GGA found no magnetic order in half, and typically differed by a factor of two in the rest."}, "notes": ["The values leave out spin–orbit coupling.", "The remaining notes are on the crystal's structure and ground state.", "r²SCAN can give a metal moments that are too large, or that the real one lacks, and can choose the wrong order."], "values": {"log_moment_slope_with_log_volume": 1.1, "hydrostatic_bulk_modulus_GPa": 33.2}, "structure": {"cell": {"a": 3.823, "c": 14.206}, "sites": [["La", "1a", 0, 0, 0], ["La", "2g", 0, 0, 0.3729], ["La", "2h", 0.5, 0.5, 0.1838], ["Au", "1d", 0.5, 0.5, 0.5]], "relaxed_in": "r²SCAN", "starting_structure": "a calculated one from the Alexandria database"}, "ground_state": {"method": "r²SCAN", "program": "dft", "energy_above_hull_meV_per_atom": 14, "magnetic_order": "antiferromagnetic"}, "notes_on_the_results": {"notes": ["With 2% less and more volume (steps of 0.02 in ln V), and the shape and atoms relaxed, in the same magnetic order, the pressure changes by +0.68 and −0.65 GPa, which is a bulk modulus of 33.2 GPa. Each 1% of volume changes a by 0.32% and c by 0.36%.", "The integral of the spin density's size, which is 0.66 μB per atom, changes by −2.39% when squeezed and by +2.03% when stretched, so d ln m/d ln V is 1.10."]}, "run_times": {"this_property": ["r²SCAN relaxation in a fixed cell, 5 runs (6 atoms, 486 k-points, spin-polarised): from 33 s (1 step) to 86 s (3 steps) on 16 vCPUs (Intel Xeon), summing to 4.6 min."]}}